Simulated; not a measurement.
{"material": "amorphous SiO₂/largely crystalline HfO₂ with an oxide layer of 75% Eu and 25% Pr", "family": "dipole layers between amorphous silica and largely crystalline hafnia", "design": {"dopant": "Eu", "codopant": "Pr", "share": 25}, "added_cations_1e14_per_cm2": {"Eu": 5.44, "Pr": 1.81}, "method": "Learned potentials made this structure. NEP89 quenched the two films, and PET-MAD relaxed them, and then, with every mass set to 25 u, melted the middle of the stack at 5000 K, held it at 3200 K for 4.5 ps, cooled it to 1400 K in 9 ps and then to 100 K, and relaxed it. r²SCAN in VASP at 420 eV (PAW, Γ point, dipole correction) then relaxed it for up to 12 steps, towards 0.12 eV/Å. Atoms tagged 0 stayed where the potentials put them, and those tagged 2 moved as one body. A threshold shift is the vacuum step of a blank, which is the same stack with a layer of HfO₂, less this stack's. The learned potential is poor for open 4f shells, so it melted Y in place of Eu, and only the DFT relaxation tells the two apart. There Eu is trivalent, with its 4f electrons held in the core, so their levels are left out of the gap. The learned potential is poor for open 4f shells, so it melted La in place of Pr, and only the DFT relaxation tells the two apart. There Pr is trivalent, with its 4f electrons held in the core, so their levels are left out of the gap. Our DFT code has no PAW file of Eu, Gd or Yb with 4f in the core, so VASP calculated these cells. The undoped ones are our DFT code's.", "check_against_measurements": "This method missed its check: for six elements, differences between mean shifts were 0.32 V off, where 0.25 was allowed and predicting no change gives 0.44. That supports a large change's direction, and not its size. The other quantities are unchecked. No measured shift was compared for Eu. No measured shift was compared for Pr.", "limits": "There is no silicon channel, gate metal or fixed charge, and the layer was put at the interface by hand. The potentials have no explicit long-range electrostatics. PET-MAD's energies favour large dipoles more than r²SCAN's do, so it probably exaggerates differences between layers. The slab's free faces can set its gap. The melt's height is fixed by an assumed volume for each oxide, which the added thickness mostly repeats.", "note": "This is one small glass. Its step scatters from glass to glass by 0.6 to 1.2 V, depending on the layer, so only the mean of many is a prediction. A state's shares are of its weight inside VASP's PAW spheres, and another division would give other shares.", "caution": "Some of these results are doubtful; see the notes after them.", "zero_of_the_shifts": "The blank only adds HfO₂ to HfO₂, which should shift nothing, yet its vacuum step lies 0.26 ± 0.05 V from that of the stack with no layer, for an unknown cause. So the zero of these shifts is unsure by about that much, and those from the blank were mostly more negative than the measured ones.", "threshold_shift_of_all_cells_V": {"mean": -0.383, "standard_error": 0.066, "cells": 128, "mean_from_the_stack_with_no_layer": -0.118}, "r2SCAN": {"vacuum_step_hafnia_less_silica_eV": -1.097, "slab_gap_eV": 4.182, "highest_filled_state_shares": {"Si": 0.0, "O": 0.88, "Hf": 0.09, "Eu": 0.03, "Pr": 0.0}, "lowest_empty_state_shares": {"Si": 0.0, "O": 0.15, "Hf": 0.85, "Eu": 0.0, "Pr": 0.0}, "threshold_shift_V": -0.299, "largest_force_left_eV_per_angstrom": 0.45, "dopants": {"Eu": {"effective_coordination_number": 5.67, "oxygen_bond_angstrom": 2.33, "share_of_its_oxygens_on_Si": 0.47, "share_of_its_oxygens_on_Hf": 0.57}, "Pr": {"effective_coordination_number": 5.69, "oxygen_bond_angstrom": 2.412, "share_of_its_oxygens_on_Si": 0.36, "share_of_its_oxygens_on_Hf": 0.64}}, "Si_O_Si_bridges": 43, "oxygens_on_one_Si": 10, "O_O_bonds": 0}, "structure_from_the_learned_potentials": {"cell_angstrom": [10.5, 10.5, 29.0], "elements": "Si O O Si O O O O O O O O O O Si O O O O Si O Si O Si O O O Si O O Si O Si Si O O O O O Si O O Si Si Si Si Si O O O O O O Si Si O O O Si Si Si Si O O O O O O Si Si O O O O Hf O O Hf Hf O O Hf O O O O O Hf Hf O O Hf Hf O O Hf O O O O O Hf O O O Hf Hf Hf O O Hf O O O Hf O O O O O O O O Hf O Hf Hf Hf Hf O O O O O O O O Hf Hf Hf Hf O O O O O Eu O Eu O Pr Eu O Eu O Eu Eu O O Pr O O O O", "tags": "10011111001101001000000010101101100110010001010000011001001111001111100122122122222111111222112121112121222112121222112211221121211122121222111111111111111111111111", "positions_angstrom": [[5.778, 5.015, 9.733], [6.033, 1.217, 6.197], [3.886, 8.082, 8.513], [2.224, 5.441, 12.605], [6.126, 9.129, 15.227], [10.045, 7.048, 11.717], [10.2, 0.422, 9.69], [7.287, 4.49, 10.003], [4.447, 2.524, 7.924], [1.002, 2.716, 5.16], [2.83, 4.371, 11.423], [7.356, 1.809, 10.688], [8.086, 0.843, 7.883], [1.357, 7.87, 9.603], [3.244, 1.565, 8.453], [6.092, 9.52, 7.729], [2.08, 6.892, 11.866], [9.304, 9.105, 7.932], [6.905, 5.936, 5.926], [1.547, 9.244, 5.764], [5.449, 5.414, 8.176], [9.769, 4.477, 8.393], [0.288, 3.91, 7.293], [2.596, 6.413, 5.887], [4.085, 10.14, 13.034], [10.462, 9.365, 5.485], [7.898, 9.834, 10.04], [6.982, 0.121, 6.899], [7.567, 7.1, 12.134], [4.919, 3.714, 10.069], [2.14, 1.703, 5.775], [9.114, 3.395, 11.672], [6.051, 6.597, 12.366], [4.805, 9.402, 8.7], [7.857, 9.764, 5.831], [9.154, 3.094, 9.098], [5.963, 5.652, 13.652], [8.753, 5.523, 7.703], [1.642, 5.239, 5.289], [3.83, 3.103, 11.037], [5.622, 3.816, 6.024], [9.032, 7.354, 5.868], [8.516, 5.862, 6.139], [7.657, 0.328, 11.292], [4.952, 2.414, 6.373], [0.085, 0.265, 11.283], [9.152, 8.893, 6.297], [4.192, 6.049, 5.868], [2.104, 0.169, 5.223], [2.278, 7.878, 5.182], [9.487, 4.816, 5.278], [2.862, 2.184, 9.951], [9.094, 0.29, 12.119], [5.515, 5.344, 6.54], [2.284, 7.912, 8.264], [5.028, 9.525, 10.338], [2.138, 6.531, 7.442], [2.01, 1.713, 7.411], [8.912, 10.334, 8.871], [8.955, 6.964, 12.97], [0.895, 7.744, 11.165], [8.155, 3.2, 10.396], [3.814, 0.082, 8.291], [1.738, 9.137, 7.368], [0.147, 5.084, 9.577], [9.191, 8.213, 13.958], [5.492, 6.124, 10.874], [4.384, 2.372, 12.3], [5.108, 9.501, 11.988], [0.465, 4.179, 5.703], [3.65, 2.209, 5.426], [5.148, 7.97, 12.6], [7.244, 10.156, 23.773], [1.996, 3.144, 23.791], [7.285, 8.268, 19.742], [1.996, 10.149, 23.779], [4.44, 6.642, 23.84], [2.0, 8.42, 19.703], [5.868, 3.145, 22.299], [9.684, 3.148, 23.837], [7.244, 3.152, 23.767], [0.623, 10.15, 22.307], [9.685, 6.652, 23.831], [6.009, 3.123, 20.073], [0.578, 10.145, 20.077], [8.569, 6.477, 19.564], [1.387, 3.158, 20.072], [2.231, 1.252, 19.585], [7.485, 4.845, 19.758], [1.996, 6.652, 23.789], [4.44, 3.139, 23.835], [0.626, 3.151, 22.316], [8.739, 2.401, 16.717], [1.288, 0.866, 17.757], [10.009, 4.899, 22.021], [5.164, 3.183, 18.064], [2.032, 8.397, 21.827], [3.176, 9.995, 19.732], [4.19, 6.879, 16.451], [0.76, 9.334, 11.643], [7.28, 8.399, 21.822], [2.039, 5.022, 19.567], [10.007, 8.401, 22.015], [1.198, 5.21, 17.774], [2.035, 4.902, 21.834], [8.538, 8.4, 23.404], [3.288, 1.392, 23.412], [7.542, 1.608, 19.692], [6.035, 6.635, 20.195], [7.282, 4.907, 21.818], [10.215, 10.05, 18.136], [4.439, 10.142, 23.837], [0.833, 6.599, 20.183], [9.685, 10.15, 23.83], [8.535, 1.4, 23.401], [7.279, 1.4, 21.815], [8.61, 3.288, 19.979], [6.336, 5.06, 18.039], [10.008, 1.403, 22.017], [4.752, 1.393, 22.016], [3.784, 4.714, 18.446], [3.31, 6.942, 19.467], [4.758, 4.896, 22.024], [3.288, 8.392, 23.413], [3.818, 0.207, 15.776], [2.005, 1.006, 15.873], [8.536, 4.899, 23.404], [4.88, 6.571, 18.291], [5.87, 10.145, 22.305], [5.099, 3.656, 16.088], [0.86, 8.35, 17.994], [9.006, 10.113, 16.286], [2.032, 1.404, 21.827], [4.756, 8.393, 22.022], [0.81, 1.522, 11.895], [7.245, 6.651, 23.783], [6.861, 2.046, 17.753], [0.626, 6.65, 22.312], [5.874, 6.646, 22.31], [3.291, 4.893, 23.417], [7.494, 8.69, 16.511], [8.16, 6.88, 16.372], [2.741, 2.623, 15.029], [8.938, 4.277, 17.077], [6.153, 8.209, 18.046], [0.857, 4.576, 12.82], [9.896, 6.463, 17.856], [8.884, 5.578, 13.865], [4.095, 8.703, 14.855], [9.132, 1.215, 18.489], [4.925, 1.75, 14.391], [0.754, 3.48, 10.818], [7.758, 2.966, 14.987], [9.895, 10.157, 14.302], [8.686, 8.768, 18.426], [7.059, 5.08, 15.508], [9.636, 3.558, 13.769], [2.999, 5.747, 13.945], [1.373, 9.938, 14.896], [2.913, 4.786, 15.996], [6.698, 10.195, 20.103], [6.52, 10.33, 12.289], [3.66, 2.008, 18.476], [10.291, 1.941, 15.36]]}, "structure_after_r2SCAN": {"cell_angstrom": [10.5, 10.5, 29.0], "elements": "Si O O Si O O O O O O O O O O Si O O O O Si O Si O Si O O O Si O O Si O Si Si O O O O O Si O O Si Si Si Si Si O O O O O O Si Si O O O Si Si Si Si O O O O O O Si Si O O O O Hf O O Hf Hf O O Hf O O O O O Hf Hf O O Hf Hf O O Hf O O O O O Hf O O O Hf Hf Hf O O Hf O O O Hf O O O O O O O O Hf O Hf Hf Hf Hf O O O O O O O O Hf Hf Hf Hf O O O O O Eu O Eu O Pr Eu O Eu O Eu Eu O O Pr O O O O", "tags": "10011111001101001000000010101101100110010001010000011001001111001111100122122122222111111222112121112121222112121222112211221121211122121222111111111111111111111111", "positions_angstrom": [[5.832, 4.989, 9.696], [6.033, 1.217, 6.197], [3.886, 8.082, 8.513], [2.33, 5.476, 12.537], [6.209, 8.811, 14.895], [10.079, 7.104, 11.786], [10.237, 0.427, 9.635], [7.338, 4.493, 10.04], [4.447, 2.524, 7.924], [1.002, 2.716, 5.16], [2.97, 4.373, 11.426], [7.4, 1.806, 10.704], [8.086, 0.843, 7.883], [1.309, 7.904, 9.56], [3.244, 1.565, 8.453], [6.092, 9.52, 7.729], [2.118, 6.868, 11.717], [9.304, 9.105, 7.932], [6.905, 5.936, 5.926], [1.547, 9.244, 5.764], [5.449, 5.414, 8.176], [9.769, 4.477, 8.393], [0.288, 3.91, 7.293], [2.596, 6.413, 5.887], [4.067, 10.093, 12.912], [10.462, 9.365, 5.485], [7.917, 9.832, 10.03], [6.982, 0.121, 6.899], [7.571, 7.119, 12.032], [4.994, 3.678, 10.016], [2.14, 1.703, 5.775], [9.224, 3.347, 11.651], [6.06, 6.569, 12.224], [4.805, 9.402, 8.7], [7.857, 9.764, 5.831], [9.163, 3.092, 9.076], [5.953, 5.524, 13.414], [8.753, 5.523, 7.703], [1.642, 5.239, 5.289], [3.929, 3.08, 11.012], [5.622, 3.816, 6.024], [9.032, 7.354, 5.868], [8.516, 5.862, 6.139], [7.696, 0.322, 11.294], [4.952, 2.414, 6.373], [0.121, 0.267, 11.216], [9.152, 8.893, 6.297], [4.192, 6.049, 5.868], [2.104, 0.169, 5.223], [2.278, 7.878, 5.182], [9.487, 4.816, 5.278], [2.89, 2.197, 9.944], [9.152, 0.234, 12.062], [5.515, 5.344, 6.54], [2.284, 7.912, 8.264], [5.086, 9.536, 10.297], [2.138, 6.531, 7.442], [2.01, 1.713, 7.411], [8.918, 10.338, 8.86], [8.903, 6.865, 12.925], [0.901, 7.736, 11.119], [8.212, 3.195, 10.418], [3.814, 0.082, 8.291], [1.738, 9.137, 7.368], [0.14, 5.121, 9.563], [9.024, 8.042, 14.078], [5.497, 6.161, 10.734], [4.523, 2.293, 12.206], [5.135, 9.463, 11.928], [0.465, 4.179, 5.703], [3.65, 2.209, 5.426], [5.14, 7.918, 12.476], [7.264, 9.944, 23.33], [2.016, 2.933, 23.348], [7.334, 8.047, 19.269], [2.016, 9.938, 23.335], [4.46, 6.43, 23.396], [2.126, 8.23, 19.297], [5.888, 2.933, 21.856], [9.704, 2.937, 23.394], [7.264, 2.94, 23.324], [0.643, 9.938, 21.864], [9.705, 6.44, 23.387], [5.986, 2.887, 19.659], [0.639, 9.924, 19.701], [8.594, 6.235, 19.224], [1.436, 2.963, 19.671], [2.233, 1.068, 19.192], [7.484, 4.639, 19.364], [2.016, 6.44, 23.346], [4.46, 2.928, 23.391], [0.646, 2.94, 21.873], [8.634, 1.781, 16.183], [1.214, 0.708, 17.478], [10.029, 4.688, 21.578], [5.156, 2.908, 17.676], [2.052, 8.186, 21.384], [3.228, 9.845, 19.305], [4.215, 6.604, 16.178], [0.794, 9.329, 11.626], [7.3, 8.188, 21.379], [2.119, 4.817, 19.174], [10.027, 8.189, 21.572], [1.294, 4.949, 17.378], [2.055, 4.69, 21.391], [8.558, 8.188, 22.961], [3.308, 1.181, 22.969], [7.515, 1.371, 19.268], [6.077, 6.42, 19.784], [7.302, 4.696, 21.375], [10.268, 9.835, 17.809], [4.459, 9.93, 23.394], [0.897, 6.404, 19.737], [9.705, 9.938, 23.387], [8.555, 1.188, 22.958], [7.299, 1.189, 21.372], [8.587, 3.082, 19.438], [6.389, 4.767, 17.63], [10.028, 1.191, 21.574], [4.772, 1.181, 21.572], [3.858, 4.468, 18.129], [3.384, 6.732, 19.082], [4.778, 4.684, 21.581], [3.308, 8.18, 22.97], [4.196, 0.023, 15.695], [2.435, 0.787, 15.845], [8.556, 4.688, 22.961], [4.973, 6.324, 17.937], [5.89, 9.934, 21.861], [5.115, 3.413, 15.755], [0.983, 8.188, 17.602], [9.056, 9.966, 15.953], [2.052, 1.193, 21.384], [4.776, 8.182, 21.578], [0.882, 1.473, 11.875], [7.265, 6.439, 23.34], [6.789, 1.715, 17.36], [0.646, 6.439, 21.869], [5.894, 6.434, 21.866], [3.311, 4.681, 22.974], [7.71, 8.355, 15.939], [8.228, 6.478, 16.159], [2.752, 2.393, 14.828], [9.071, 3.705, 16.08], [6.276, 7.885, 17.592], [1.0, 4.579, 12.826], [10.029, 6.335, 17.561], [8.853, 5.427, 13.657], [4.046, 8.426, 14.692], [9.078, 0.901, 18.141], [5.236, 1.502, 14.175], [0.858, 3.478, 10.77], [7.543, 2.248, 14.541], [10.318, 9.927, 14.057], [8.8, 8.478, 17.998], [7.097, 4.736, 15.22], [9.85, 3.402, 13.815], [3.083, 5.921, 13.853], [1.781, 9.661, 14.886], [2.979, 4.549, 15.693], [6.71, 9.96, 19.674], [6.545, 10.296, 12.273], [3.518, 1.792, 17.825], [10.302, 1.506, 14.989]]}, "notes_on_the_results": {"known_limit": "Where our DFT code holds a lanthanide's 4f shell in the core, it uses pslibrary's PAW files with an added f projector. That projector was set by agreement with VASP, so a repeat in VASP isn't wholly independent. "}, "run_times": ["melt and quench of 2 cells with the learned potential PET-MAD, 64 runs (164 atoms): 2,054 to 5,279 s each on 4 vCPUs (AMD EPYC, Intel Xeon).", "r²SCAN relaxation in VASP, 128 runs (164 atoms): 1,186 to 5,922 s each on 16 vCPUs (AMD EPYC, Intel Xeon).", "HSE06 single point in VASP, 4 runs (164 atoms): 1,214 to 2,394 s each on 16 vCPUs (AMD EPYC)."]}